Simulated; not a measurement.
{"formula": "Cs3Mo4O4(PO4)3", "space_group": "P1", "property": "relaxed structure and formation energy", "method": {"name": "r²SCAN+U (U = 2.7 eV on Mo)", "program": "our DFT code", "known_error": "On oxides and halides with a U in our tests, it missed measured formation enthalpies by 0.03 eV per atom and volumes by 1% on average. Its competing phases and elements may have used any of our builds. Put on one zero, their energies agreed within 0.13 meV per atom in nine of ten, but about one magnetic run in fifty ended in another state."}, "notes": ["A learned potential took the relaxation's first steps, and DFT finished it. No distortion of lower symmetry was looked for, except any that an order of spins or orbitals brings, so the crystal may be unstable against one.", "The hull is built from a list of measured and predicted phases of these elements, in the same method. Most of those were relaxed by a learned potential and then loosely by DFT, which in a few left the potential's cell as it was.", "The energies of the metals with a U, and of O₂, F₂ and Cl₂, each have a shift that is fitted to measured formation enthalpies.", "A label such as Cs1 counts that element's sites, in the structure's order.", "The formation energy is relative to bcc Cs, Mo's fitted energy, black P (measured enthalpies usually start from red P or else from white P, which lies higher) and O₂'s fitted energy.", "In r²SCAN+U, our DFT code puts Mo₂O₃, of which our lists have no measured sample, 0.2 eV per Mo below a mixture of Mo and MoO₂, with the metal at its fitted energy. VASP, whose U acts on other orbitals, puts it 0.1 eV above. So the energy of a reaction in which trivalent Mo changes its valence is unsure by a few tenths of an eV per Mo, which can bear on the energy above the hull.", "The gap in r²SCAN+U may be too narrow, but a U on Mo or W can also open a gap in a crystal that is really a metal.", "r²SCAN+U can choose the wrong magnetic order, or give one to a crystal that really has none.", "With a U, an order of the d orbitals can distort a crystal far more than it really does."], "caution": "Some of these results are doubtful; see the notes after them.", "values": {"formation_energy_eV_per_atom": -2.311, "energy_above_hull_meV_per_atom": 21, "band_gap_eV": 1.27, "gap_is_direct": false, "least_direct_gap_eV": 1.34, "density_g_per_cm3": 3.66, "volume_Å3_per_atom": 19.74, "magnetic_order": "ferrimagnetic", "kind_of_order_is_decided_in_this_method": true, "net_moment_μB_per_formula_unit": 4.0, "dimensions_of_bonding": 3, "is_polar": true, "nearest_neighbours_Å": {"P–O": 1.53, "Mo–O": 1.97, "Cs–O": 3.24}, "neighbours": {"Cs1, Cs2 and Cs3": "8 O at 3.24 to 3.47 Å", "Mo1 and Mo3": "6 O at 1.97 to 2.13 Å [MoO₆ octahedron, angles 81 to 100°]", "Mo2 and Mo4": "6 O at 2.08 to 2.16 Å [MoO₆ octahedron, angles 81 to 101°]", "P1, P2 and P3": "4 O at 1.53 to 1.57 Å", "O1, O2, O4, O6, O7, O8, O9, O10, O12, O13, O15 and O16": "1 P at 1.53 to 1.57 Å, 1 Mo at 2.03 to 2.16 Å (P–O–Mo 127 to 130°) and 2 Cs at 3.24 to 3.47 Å", "O3, O5, O11 and O14": "3 Mo at 1.97 to 2.13 Å"}, "shortest_distances_of_other_pairs_Å": {"Mo–Mo": 3.0}, "lowest_mixture_of_other_formulas": [{"formula": "CsMoP2O7", "space_group": "P2_1/c", "share_of_atoms": 0.423, "formation_energy_eV_per_atom": -2.481, "structure_is_from": "the Materials Project"}, {"formula": "Cs4P2O7", "space_group": "P6_3/mmc", "share_of_atoms": 0.25, "formation_energy_eV_per_atom": -2.492, "structure_is_by_analogy": true}, {"formula": "MoO2", "space_group": "P4_2/mnm", "share_of_atoms": 0.231, "formation_energy_eV_per_atom": -2.052, "structure_is_from": "the Materials Project"}, {"formula": "Mo2O3", "space_group": "R-3c", "share_of_atoms": 0.096, "formation_energy_eV_per_atom": -1.926, "structure_is_by_analogy": true}], "energy_above_that_mixture_meV_per_atom": 21}, "structure": {"cell": {"a": 7.985, "b": 8.007, "c": 8.03, "alpha": 90.59, "beta": 91.02, "gamma": 91.09}, "sites": [["Cs", "1a", 0, 0, 0], ["Cs", "1a", 0.0137, 0.496, 0.4864], ["Cs", "1a", 0.5034, 0.9932, 0.4925], ["Mo", "1a", 0.371, 0.6316, 0.8709], ["Mo", "1a", 0.3743, 0.3668, 0.1326], ["Mo", "1a", 0.6385, 0.3639, 0.8665], ["Mo", "1a", 0.6432, 0.6349, 0.1415], ["P", "1a", 0.0066, 0.497, 0.9975], ["P", "1a", 0.5067, 0.9979, 0.0012], ["P", "1a", 0.5089, 0.498, 0.5038], ["O", "1a", 0.1074, 0.3793, 0.1092], ["O", "1a", 0.1162, 0.6027, 0.877], ["O", "1a", 0.3826, 0.6283, 0.1232], ["O", "1a", 0.3868, 0.0998, 0.1078], ["O", "1a", 0.3892, 0.3792, 0.8686], ["O", "1a", 0.3943, 0.6106, 0.6074], ["O", "1a", 0.3935, 0.884, 0.8834], ["O", "1a", 0.3948, 0.381, 0.3962], ["O", "1a", 0.6168, 0.1015, 0.8823], ["O", "1a", 0.6204, 0.3808, 0.6118], ["O", "1a", 0.6201, 0.6206, 0.8806], ["O", "1a", 0.6247, 0.9008, 0.1169], ["O", "1a", 0.6295, 0.6108, 0.4062], ["O", "1a", 0.6372, 0.3738, 0.1117], ["O", "1a", 0.8951, 0.3833, 0.8803], ["O", "1a", 0.9107, 0.6186, 0.1071]], "relaxed_in": "r²SCAN+U (U = 2.7 eV on Mo)", "before_relaxation": {"source": "a calculated one from the Open Quantum Materials Database", "space_group": "P-43m", "cell": {"a": 7.698}, "sites": [["Cs", "3c", 0, 0.5, 0.5], ["Mo", "4e", 0.119, 0.119, 0.119], ["P", "3d", 0.5, 0, 0], ["O", "4e", 0.8545, 0.8545, 0.8545], ["O", "12i", 0.1201, 0.1201, 0.3905]]}}, "notes_on_the_results": {"notes": ["The crystal's relaxation began in space group P-43m with 26 atoms in the primitive cell, and didn't keep that symmetry.", "Through its 6 O, each Mo shares edges with 3 Mo, and corners with 3 P. Through its 4 O, each P shares corners with 4 Mo. That count leaves out Cs.", "Another structure of this formula, one from the Materials Project in space group P1 too but with its atoms arranged differently, lies 15 meV per atom above the crystal.", "Against the structure on which the magnetic orders were first compared, the lowest one's relaxation shifts atoms by up to 0.08 Å.", "Occupations of the d shells' natural orbitals, out of 1 for each spin, with U = 2.7 eV on Mo: Mo1, majority 0.98, 0.97, 0.36, 0.34, 0.27 and minority 0.32, 0.31, 0.20, 0.16, 0.15; Mo4, majority 0.99, 0.98, 0.96, 0.30, 0.28 and minority 0.25, 0.24, 0.11 × 2, 0.10; Mo2, majority 0.98, 0.97 × 2, 0.29, 0.28 and minority 0.25 × 2, 0.11 × 2, 0.10; Mo3, majority 0.98 × 2, 0.37, 0.33, 0.30 and minority 0.32, 0.31, 0.19, 0.16, 0.15.", "The electrons with a U may settle in several states, and this is the lowest that a search found in this cell. The orbitals with a U have less symmetry than the starting structure, and the atoms were free to follow.", "The band gap is indirect, from Γ to the zone-boundary point k = (−0.5, 0.5, 0.5). Both edges of the gap belong to the majority spin. The least direct gap within one spin lies at the zone-boundary point k = (0.5, 0, 0). Here k is in the reciprocal axes of the conventional cell.", "A U works against bonds between atoms of Mo or W, and favours moments in their place. In our tests the U stretched the Mo–Mo pairs of four halides 0.6 to 0.7 Å beyond their measured lengths, which r²SCAN alone missed by 0.2 to 0.3. It stretched two other crystals' by 0.2, and left several as they were. In this crystal, atoms of Mo or W have moments, and their polyhedra share edges or faces. Not all such neighbours really bond. But if these do, their moments, their couplings and the gap may be false, and a form with shorter bonds may be more stable. An oxide may also seem much more stable than it is: of 36 with such moments, the U lowered the energy above the hull in 28, and by over 100 meV per atom in 11."]}, "run_times": {"relaxation_and_ground_state": ["The learned potential PET-MAD, first guess at the structure, which DFT may not use (26 atoms): 15 s on 4 vCPUs (AMD EPYC).", "Our DFT code, r²SCAN+U single point, 3 runs (26 atoms, 3×3×3 k-mesh, spin-polarised): 80 s to 10 min each on 4 vCPUs (Intel Xeon), summing to 13 min.", "Our DFT code, r²SCAN+U search for the lowest filling of the orbitals, 3 runs (26 atoms, spin-polarised, light settings): from 1.8 min (8 k-points) to 32 min (2×2×2 k-mesh) on 4 vCPUs (Intel Xeon), summing to 49 min.", "Our DFT code, r²SCAN+U single point, 45 runs (spin-polarised): from 10 s (26 atoms, 16 k-points, light settings) to 42 s (26 atoms, 16 k-points) on 16 vCPUs, summing to 13 min.", "Our DFT code, r²SCAN+U single point, 2 runs (26 atoms, 16 k-points): 49 s (light settings) and 1.8 min (spin-polarised) on 4 vCPUs (Intel Xeon).", "Our DFT code, r²SCAN+U relaxation, 11 runs (spin-polarised): from 51 s (26 atoms, 90 k-points, 2 steps) to 7.0 min (26 atoms, 36 k-points, 22 steps) on 16 vCPUs, summing to 26 min.", "Our DFT code, r²SCAN+U single point with band energies, 3 runs (26 atoms, 90 k-points, spin-polarised): from 73 s (bands at 90 k-points) to 98 s (bands at 15 k-points) on 16 vCPUs, summing to 4.2 min.", "Together these used 16 vCPU-hours."]}}